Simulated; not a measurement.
{"material": "amorphous Si₇₄Mg₁₈Ti₈ oxide", "family": "silicate glasses and oxynitrides", "design": {"base": "Si", "second": "Ti", "second_percent": 8, "third": "Mg", "third_percent": 18, "fourth": null, "fourth_percent": 0, "nitrogen": 0}, "nominal_atomic_percent": {"Mg": 6.38, "O": 64.54, "Si": 26.24, "Ti": 2.84}, "method": "One cell of this glass, which learned potentials quenched from the melt and DFT then relaxed. One cell's values scatter about the glass's. Springs kept the hot anions from pairing. So fast a quench leaves more disorder than a real glass has, and the composition may really crystallise or unmix. VASP then calculated the cells in r²SCAN+rVV10 at one k-point, without spin. A cell counts as relaxed if no force is over 0.15 eV/Å. A learned potential proposes how the ions follow a strain or a field, and directions in which it slides are pinned. That can leave one cell's modulus a fifth too high. The moduli are Voigt's averages, an upper bound. Neighbours are counted within 1.32 times the cation's usual distance to its three nearest anions, and their means are over the cations. The mean bond length averages each kind of bond's median. The formation energy is from the elements' crystals and molecules, whose runs had their own cutoff and k-meshes, with no correction. The electrons' responses are plain r²SCAN's. The spectrum is of independent electrons on a finer mesh, with the empty bands raised by HSE06's shift. Tauc's line is fitted where α is 30,000 to 100,000 per cm, and no gap is given where it ends well below the cells' lowest transitions. The index is at 633 nm, from ε∞ in a finite field, with that spectrum's dispersion.", "check_against_measurements": {"summary": "Against measurements on dense films and bulk glasses of oxides and oxynitrides, this method's mean error, and its root-mean-square error in a change, were: density 1% low and 5% (45 cases); Young's modulus 18% low and 21% (29 cases); index 1% high and 3% (34 cases); dielectric constant κ 3% low and 37% (76 cases); Tauc gap 13% low and 23% (31 cases, and 1 with no value). Over amorphous materials of all sorts, they were 1% high and 2% for 50 bond lengths, and 1% high and 13% for 53 coordination numbers. No formation energy or thermal conductivity was compared.", "properties": {"density": {"bar": "met", "least_change_taken_as_resolved": "12%"}, "Young's modulus": {"bar": "missed, with an error in a change of 21% (23% among films), against a bar of 11% and 64% for predicting no change", "least_change_taken_as_resolved": "26%"}, "refractive index": {"bar": "missed, with an error in a change of 4.1% among films, against a bar of 3.5% and 19% for predicting no change", "least_change_taken_as_resolved": "7%"}, "dielectric constant κ": {"bar": "missed, with an error in a change of 37% (45% among films), against a bar of 15% and 90% for predicting no change", "least_change_taken_as_resolved": "57%"}, "Tauc gap": {"bar": "missed, with an error in a change of 23%, against a bar of 9% and 39% for predicting no change", "least_change_taken_as_resolved": "26%"}, "mean bond length": {"bar": "missed, with an error in a change of 2.7% among films, against a bar of 2% and 22% for predicting no change", "least_change_taken_as_resolved": "4%"}, "mean coordination number": {"bar": "missed, with an error in a change of 13% (15% among films), against a bar of 10% and 69% for predicting no change", "least_change_taken_as_resolved": "17%"}}}, "atoms_in_the_cell": {"Mg": 6, "O": 64, "Si": 26, "Ti": 3}, "density_g_per_cm3": 2.482, "youngs_modulus_gpa": 64.403, "mean_coordination": 4.086, "mean_bond_length_angstrom": 1.705, "formation_energy_ev_per_atom": -2.991, "bulk_modulus_gpa": 48.163, "shear_modulus_gpa": 25.214, "failures": [], "structure_from_the_learned_potential": {"cubic_cell_side_angstrom": 11.141, "positions_angstrom": {"Mg": [[7.383, 4.782, 4.41], [4.327, 6.332, 4.447], [8.613, 11.071, 2.426], [7.665, 2.463, 1.398], [5.793, 5.907, 10.378], [0.086, 10.147, 2.112]], "O": [[2.197, 10.13, 10.812], [2.083, 8.096, 9.093], [10.956, 1.495, 7.518], [8.701, 4.121, 10.793], [7.511, 1.021, 7.805], [4.408, 9.349, 9.842], [11.027, 9.169, 10.185], [3.897, 6.254, 10.048], [3.213, 9.556, 3.494], [6.377, 3.515, 6.023], [8.711, 1.93, 5.42], [7.076, 6.613, 9.271], [4.524, 10.779, 0.947], [4.366, 10.848, 5.494], [8.673, 8.267, 10.45], [10.758, 3.542, 9.205], [4.754, 1.388, 2.892], [6.059, 6.008, 3.583], [4.788, 8.324, 5.231], [8.953, 1.878, 2.755], [2.727, 7.019, 3.484], [1.148, 10.478, 8.369], [9.584, 10.165, 0.991], [3.535, 8.388, 1.137], [8.876, 6.056, 5.744], [6.94, 0.583, 1.647], [8.732, 8.758, 5.426], [3.772, 2.933, 0.996], [0.354, 3.347, 1.951], [9.328, 4.117, 4.319], [5.706, 10.127, 3.314], [2.625, 3.865, 9.933], [4.294, 3.806, 7.939], [8.892, 7.881, 7.815], [11.127, 5.952, 2.528], [9.894, 10.29, 3.651], [0.377, 5.661, 5.097], [8.923, 10.769, 9.637], [5.117, 5.477, 1.065], [1.684, 3.278, 7.536], [6.09, 3.987, 10.24], [10.33, 3.94, 6.7], [0.033, 8.255, 4.755], [2.324, 5.709, 8.063], [8.011, 3.584, 8.282], [1.093, 8.485, 2.326], [7.033, 3.965, 2.456], [11.085, 5.157, 0.086], [2.203, 5.173, 1.303], [6.728, 7.247, 6.404], [9.697, 6.022, 9.273], [11.134, 2.164, 4.234], [4.125, 0.267, 8.009], [2.414, 2.51, 3.329], [2.033, 0.575, 6.329], [10.789, 10.411, 6.175], [4.14, 2.179, 6.019], [0.867, 0.705, 2.126], [4.165, 4.962, 5.67], [4.507, 4.037, 3.172], [5.789, 9.443, 7.548], [6.247, 10.994, 9.649], [4.249, 7.38, 7.638], [7.715, 1.899, 10.334]], "Si": [[9.554, 2.441, 4.117], [3.634, 0.731, 6.5], [5.712, 4.89, 2.443], [8.537, 7.172, 9.251], [9.538, 9.617, 10.634], [8.334, 7.512, 6.367], [5.11, 10.324, 8.736], [3.15, 6.911, 8.769], [2.679, 8.375, 2.515], [10.071, 4.705, 10.099], [7.652, 0.567, 9.377], [1.341, 9.451, 9.588], [5.396, 8.083, 6.783], [0.102, 3.071, 7.744], [5.487, 0.156, 2.148], [0.649, 0.161, 7.075], [2.763, 4.173, 8.36], [3.688, 9.677, 0.13], [10.143, 9.49, 5.003], [7.511, 3.488, 9.835], [0.62, 4.863, 1.497], [0.92, 2.084, 2.856], [4.714, 3.674, 6.358], [4.541, 9.739, 4.381], [10.137, 4.99, 5.496], [3.825, 2.681, 2.597]], "Ti": [[3.494, 4.571, 0.214], [7.743, 2.504, 6.844], [0.794, 6.938, 3.793]]}}, "structure_relaxed_by_dft": {"cubic_cell_side_angstrom": 11.099, "positions_angstrom": {"Mg": [[7.363, 4.791, 4.399], [4.327, 6.322, 4.417], [8.586, 11.044, 2.397], [7.668, 2.474, 1.361], [5.761, 5.868, 10.323], [0.092, 10.111, 2.102]], "O": [[2.166, 10.066, 10.786], [2.065, 8.054, 9.048], [10.878, 1.469, 7.516], [8.653, 4.124, 10.765], [7.494, 1.027, 7.754], [4.39, 9.313, 9.799], [10.963, 9.078, 10.13], [3.874, 6.218, 9.998], [3.181, 9.518, 3.479], [6.365, 3.54, 5.998], [8.663, 1.896, 5.361], [7.034, 6.558, 9.193], [4.488, 10.756, 0.94], [4.347, 10.82, 5.457], [8.594, 8.226, 10.423], [10.712, 3.528, 9.194], [4.761, 1.387, 2.904], [6.058, 6.024, 3.552], [4.775, 8.295, 5.199], [8.963, 1.882, 2.703], [2.722, 6.982, 3.471], [1.138, 10.432, 8.341], [9.558, 10.133, 0.976], [3.538, 8.343, 1.131], [8.857, 6.035, 5.735], [6.921, 0.598, 1.61], [8.666, 8.729, 5.383], [3.743, 2.935, 1.022], [0.393, 3.326, 1.961], [9.302, 4.105, 4.299], [5.69, 10.076, 3.279], [2.589, 3.848, 9.916], [4.277, 3.803, 7.922], [8.853, 7.878, 7.786], [11.064, 5.913, 2.565], [9.854, 10.261, 3.627], [0.406, 5.619, 5.121], [8.902, 10.713, 9.571], [5.095, 5.468, 1.049], [1.666, 3.236, 7.513], [6.052, 3.945, 10.214], [10.255, 3.895, 6.688], [0.02, 8.215, 4.745], [2.276, 5.671, 8.028], [7.985, 3.59, 8.242], [1.077, 8.438, 2.304], [7.047, 3.977, 2.419], [11.032, 5.151, 0.115], [2.2, 5.197, 1.329], [6.696, 7.191, 6.375], [9.664, 6.01, 9.236], [0.009, 2.161, 4.246], [4.108, 0.273, 7.97], [2.435, 2.522, 3.383], [2.006, 0.577, 6.298], [10.726, 10.363, 6.159], [4.133, 2.187, 5.997], [0.926, 0.685, 2.159], [4.141, 4.973, 5.659], [4.541, 4.033, 3.182], [5.779, 9.401, 7.517], [6.231, 10.962, 9.612], [4.209, 7.346, 7.588], [7.729, 1.894, 10.279]], "Si": [[9.529, 2.431, 4.088], [3.61, 0.74, 6.463], [5.722, 4.895, 2.42], [8.489, 7.143, 9.208], [9.49, 9.563, 10.585], [8.294, 7.488, 6.341], [5.093, 10.292, 8.696], [3.12, 6.87, 8.719], [2.659, 8.332, 2.497], [10.031, 4.699, 10.077], [7.639, 0.566, 9.323], [1.317, 9.397, 9.551], [5.373, 8.043, 6.751], [0.084, 3.04, 7.735], [5.474, 0.163, 2.127], [0.629, 0.153, 7.053], [2.738, 4.141, 8.336], [3.671, 9.639, 0.128], [10.085, 9.454, 4.979], [7.481, 3.478, 9.787], [0.622, 4.849, 1.517], [0.955, 2.072, 2.882], [4.701, 3.683, 6.337], [4.521, 9.705, 4.351], [10.106, 4.964, 5.491], [3.834, 2.683, 2.623]], "Ti": [[3.469, 4.563, 0.225], [7.734, 2.512, 6.798], [0.8, 6.893, 3.812]]}}, "run_times": ["melt and quench on the learned potential PET-MAD-S 1.6 (with VASP's single points, to correct its pressure), 6 runs (99 to 101 atoms): 6,391 to 7,716 s each on 4 vCPUs (AMD EPYC).", "r²SCAN+rVV10 relaxation in VASP, 6 runs (99 to 101 atoms): 350 to 1,284 s each on 16 vCPUs (AMD EPYC, Intel Xeon).", "r²SCAN response to a field in VASP, 4 runs (99 to 101 atoms): 1,536 to 3,238 s each on 16 vCPUs (AMD EPYC).", "r²SCAN+rVV10 force constants in VASP, 4 runs (99 to 101 atoms): 795 to 935 s each on 16 vCPUs (AMD EPYC, Intel Xeon).", "r²SCAN+rVV10 elastic constants in VASP, 6 runs (99 to 101 atoms): 700 to 1,388 s each on 16 vCPUs (AMD EPYC, Intel Xeon).", "HSE06 levels in VASP, 4 runs (99 to 101 atoms): 151 to 255 s each on 16 vCPUs (AMD EPYC, Intel Xeon).", "r²SCAN optical spectrum in VASP, 4 runs (99 to 101 atoms): 495 to 889 s each on 16 vCPUs (AMD EPYC).", "r²SCAN response to a field in VASP (again, by damped steps, as the Born charges had missed their sum rule), 2 runs (101 atoms): 1,793 to 2,005 s each on 16 vCPUs (AMD EPYC)."]}